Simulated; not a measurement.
{"formula": "Sc3InS", "space_group": "Pm-3m", "property": "electric field gradients and quadrupole couplings", "method": {"name": "r²SCAN", "program": "dft", "known_error": "In our tests on 74 crystals, 83 quadrupole couplings of various elements lay typically 10% from the measured ones, and within 25% four times in five, though small ones can be far off."}, "notes": ["The gradients are for atoms at rest. Vzz is the tensor's principal value of largest size. A coupling is the size of eQVzz/h, for the isotope's tabulated quadrupole moment Q (Stone, IAEA, INDC(NDS)-0833, 2021).", "Spin–orbit coupling is left out, which can move the gradients at and beside In. In our tests it moved some heavy elements' by next to nothing, and Bi's in Bi₂Se₃ by over half."], "structure": {"cell": {"a": 4.804}, "sites": [["Sc", "3c", 0, 0.5, 0.5], ["In", "1a", 0, 0, 0], ["S", "1b", 0.5, 0.5, 0.5]], "relaxed_in": "r²SCAN", "starting_structure": "a calculated one from the Alexandria database"}, "values": {"sites": {"Sc": {"Vzz_1e21_V_per_m2": -5.84, "asymmetry": 0.0, "Vzz_axis": "along ⟨100⟩ (towards a neighbouring S)", "isotope": "45Sc", "quadrupole_coupling_size_MHz": 31.1, "highest_NQR_line_MHz": 6.66}, "In": {"Vzz_1e21_V_per_m2": 0.0}, "S": {"Vzz_1e21_V_per_m2": 0.0}}}, "ground_state": {"method": "r²SCAN", "program": "dft", "energy_above_hull_meV_per_atom": 112, "magnetic_order": "none"}, "notes_on_the_results": {"notes": ["Among the atoms of Sc, Vzz lies along 3 different directions.", "The remaining notes are on the crystal's structure and ground state.", "Another structure of this formula, one from Alexandria in space group Pnma, lies 104 meV per atom below the crystal."]}, "run_times": {"this_property": ["r²SCAN single point with electric field gradients, 2 runs (5 atoms): 12 s (13×13×13 k-mesh) and 16 s (3,456 k-points) on 4 vCPUs (Intel Xeon)."]}}